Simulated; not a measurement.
{"series": "The resistance of the (10-11) twin boundary in WC type conductors", "what_changes": "the conductor, and with it any crystal structure and the boundary's lowest form, such as which element lies on its plane", "about": "These values are gathered from the members' own records, and the series may have further members that aren't given here. A pair of members is compared in the methods that have both. The methods disagree on it if two put it in opposite orders, each by more than any stated margin, and it's otherwise too close to tell if one is within that margin. Signs are counted likewise. A percentage is null where the mean size is within the margin. Agreement between methods doesn't show that they're right.", "quantities": [{"quantity": "the specific resistance at 300 K, in fΩ m²", "methods_and_checks": [{"for": ["MoP (WC type)"], "about": "Landauer transmission from plane-wave DFT, in r²SCAN, PBEsol and LAK (the meta-GGA of Lebeda, Aschebrock and Kümmel), across one flat, ordered boundary that r²SCAN relaxed from potentials' proposals. The resistance leaves out the perfect crystals' ballistic one. We found no usable measurement of the resistance of a boundary or fault in such a compound. On elemental metals' clean boundaries this method missed its lab check, as in earlier studies, since real polycrystals resisted up to several times as much."}, {"for": ["TaN (WC type)", "WC (WC type)"], "about": "Landauer transmission from plane-wave DFT, in r²SCAN, PBEsol, LAK (the meta-GGA of Lebeda, Aschebrock and Kümmel) and PBEsol+SOC (with spin–orbit coupling), across one flat, ordered boundary that r²SCAN relaxed from potentials' proposals. The resistance leaves out the perfect crystals' ballistic one. We found no usable measurement of the resistance of a boundary or fault in such a compound. On elemental metals' clean boundaries this method missed its lab check, as in earlier studies, since real polycrystals resisted up to several times as much."}], "members": [{"member": "MoP (WC type)", "note": "In the transmission's longer slab r²SCAN leaves a force of 0.11 eV/Å on a relaxed atom.", "r²SCAN": 1.45, "PBEsol": 1.37, "LAK": 1.54}, {"member": "TaN (WC type)", "note": "In r²SCAN, PBEsol, LAK and PBEsol+SOC: a crystal has few channels. In PBEsol+SOC: the program warned of cutoff below recommended.", "r²SCAN": 59.9, "PBEsol": 35.2, "LAK": 74.3, "PBEsol+SOC": 118.0}, {"member": "WC (WC type)", "r²SCAN": 3.74, "PBEsol": 3.44, "LAK": 4.15, "PBEsol+SOC": 3.89}], "agreement": {"margin": 0.02, "all methods": {"on_each_member's_sign": {"agree": 3, "disagree": 0}, "on_each_pair's_order": {"agree": 3, "disagree": 0}}, "PBEsol against r²SCAN": {"on_each_member's_sign": {"agree": 3, "disagree": 0}, "on_each_pair's_order": {"agree": 3, "disagree": 0}, "mean_difference": -8.36, "mean_absolute_difference_as_percent_of_the_mean_size": 38.5, "mean_absolute_difference_in_changes_between_members_as_percent_of_their_mean_size": 42.1}, "LAK against r²SCAN": {"on_each_member's_sign": {"agree": 3, "disagree": 0}, "on_each_pair's_order": {"agree": 3, "disagree": 0}, "mean_difference": 4.97, "mean_absolute_difference_as_percent_of_the_mean_size": 22.9, "mean_absolute_difference_in_changes_between_members_as_percent_of_their_mean_size": 24.5}, "PBEsol+SOC against r²SCAN": {"on_each_member's_sign": {"agree": 2, "disagree": 0}, "on_each_pair's_order": {"agree": 1, "disagree": 0}, "mean_difference": 29.1, "mean_absolute_difference_as_percent_of_the_mean_size": 91.5, "mean_absolute_difference_in_changes_between_members_as_percent_of_their_mean_size": 103.2}}}]}